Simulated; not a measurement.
{"formula": "Eu3Fe5O12", "space_group": "Ia-3d", "property": "relaxed structure and ground state", "method": {"name": "PBE", "program": "dft", "in_general": "The crystal is relaxed with density functional theory in a plane-wave PAW code, using PBE, a GGA functional, with spin. DFT starts from a learned potential's guess (PET-MAD or PET-OMat) where that lies near the starting structure, and from the starting structure too where the guess goes far. A few collinear magnetic orders are tried wherever a moment survives, and the relaxation keeps the starting symmetry unless such an order lowers it. All this is at 0 K, for perfectly ordered crystals, without zero-point energy, spin–orbit coupling, a Hubbard U or long-range dispersion forces.", "caveats": ["The ground state's runs didn't search the filling of the open d or f shell, so a state of lower energy, perhaps with a gap, may have been missed."]}, "caution": "Some of these results are doubtful; see the notes after them.", "structure": {"cell": {"a": 12.535}, "sites": [["Eu", "24c", 0.125, 0, 0.25], ["Fe", "16a", 0, 0, 0], ["Fe", "24d", 0.375, 0, 0.25], ["O", "96h", 0.0294, 0.0518, 0.6475]], "relaxed_in": "PBE", "starting_structure": "a measured one from the Crystallography Open Database", "before_relaxation": {"space_group": "Ia-3d", "cell": {"a": 12.497}, "sites": [["Eu", "24c", 0.125, 0, 0.25], ["Fe", "16a", 0, 0, 0], ["Fe", "24d", 0.375, 0, 0.25], ["O", "96h", 0.0278, 0.0555, 0.6485]]}}, "values": {"volume_Å3_per_atom": 12.31, "density_g_per_cm3": 6.25, "formation_energy_eV_per_atom": -1.949, "band_gap_eV": 0.0, "magnetic_order": "ferrimagnetic", "net_spin_moment_μB_per_formula_unit": 13.06, "largest_atomic_spin_moment_μB": 6.13}, "measured": ["Measured at an unlisted temperature: a = 12.497 Å (Izvestiya Akademii Nauk SSSR, Neorganicheskie Materialy 9, 809, 1973; COD 1525933). The relaxed volume is 0.9% larger. In the measured cell, the relaxed fractional coordinates put every atom within 0.06 Å of its measured place."], "notes_on_the_results": {"notes": ["Relaxed Eu₃Fe₅O₁₂: space group Ia-3d, 80 atoms in the primitive cell, 12.31 Å³ per atom, 6.25 g/cm³", "Neighbours: Eu has 8 O (4 at 2.41 and 4 at 2.53 Å). Fe1 has 6 O at 1.99 Å [FeO₆ octahedron, angles 86 to 94°]. Fe2 has 4 O at 1.87 Å [FeO₄ tetrahedron, angles 100 to 114°]. O has 2 Fe at 1.87 and 1.99 Å (130° apart) and 2 Eu at 2.41 and 2.53 Å. The shortest Eu–Fe distance is 3.13 Å, Fe–Fe 3.50 Å and Eu–Eu 3.84 Å.", "Formation energy: −1.949 eV per atom, from bcc Eu (space group Im-3m, antiferromagnetic in PBE), ferromagnetic bcc Fe (space group Im-3m) and O₂ molecules.", "A moment of about 6 μB marks Eu as trivalent, or nearly so. The real trivalent ion has no moment in its ground state, since its orbital moment, which is left out here, cancels its spin. PBE also puts its one empty majority-spin 4f level at or just above the Fermi level, which closes any real gap or makes it far too narrow.", "Magnetism: undecided, since the lowest states are too close to rank with confidence. One has a net moment of 23.0 μB per formula unit, and the results here are for another, which is ferrimagnetic, with a net moment of 13.06 μB per formula unit (μ₀M = 0.618 T). Fe spins are opposed in all of the Fe1–Fe2 pairs at 3.50 Å and in none of the Fe2–Fe2 pairs at 3.84 Å. The moments within atomic spheres, whose radii are about 0.4 of each atom's shortest bond and so grow with it, are Eu 6.13, Fe1 3.22, Fe2 −3.26, O −0.12 μB.", "This is the lowest state found from 94 collinear starts. On the structure relaxed from parallel spins, rougher runs with fewer k-points give the states these energies in meV per Eu or Fe atom, by the share of pairs that are opposed: this order (all of Fe1–Fe2 at 3.49 Å, none of Eu–Eu at 3.83 Å and none at 5.85 Å), −147; all of Fe1–Fe2 at 3.49 Å, 2/3 of Eu–Eu at 3.83 Å and 1/3 at 5.85 Å, −131; all of Fe1–Fe2 at 3.49 Å, 2/3 of Eu–Eu at 3.83 Å and 2/3 at 5.85 Å, −131; Eu opposed to Fe, −67; parallel, 0. With each relaxed and with the full k-points, this state lies 169 meV per Eu or Fe atom below parallel spins. The list leaves out further states, from −130 up.", "Band gap (PBE): none, so it is a metal. Its Fermi level lies about 0.3 eV below a gap of about 0.4 eV, with 12 holes between them for every 80 atoms. The density of states at the Fermi level, averaged over about 0.1 eV, is 0.85 per eV per atom. Its spin polarisation is 90%, in favour of the majority spin. It isn't a half-metal: the minority spin has a gap of 0.61 eV, but the Fermi level lies 0.07 eV below it. But PBE puts europium's filled 4f states too high, which often closes a gap, and makes what is said of the two spins unreliable. The electrons here nearly fill whole bands, so the real crystal may well be a semiconductor."], "on_the_method": {"caveats": ["A moment of about 6 μB marks Eu as trivalent, or nearly so. The real trivalent ion has no moment in its ground state, since its orbital moment, which is left out here, cancels its spin. PBE also puts its one empty majority-spin 4f level at or just above the Fermi level, which closes any real gap or makes it far too narrow.", "The density of states at the Fermi level, averaged over about 0.1 eV, is 0.85 per eV per atom. Its spin polarisation is 90%, in favour of the majority spin. It isn't a half-metal: the minority spin has a gap of 0.61 eV, but the Fermi level lies 0.07 eV below it. But PBE puts europium's filled 4f states too high, which often closes a gap, and makes what is said of the two spins unreliable."]}}, "run_times": {"this_calculation": ["The learned potential PET-OMat, first guess at the structure, which DFT may not use (80 atoms): 8 s on 4 vCPUs (AMD EPYC).", "PBE single point, 106 runs (spin-polarised): from 13 s to 13 min (both of those: 80 atoms, 3×3×3 k-mesh, light settings) on 16 vCPUs, summing to 3.2 h.", "PBE relaxation, 10 runs (80 atoms, spin-polarised): from 59 s (4×4×4 k-mesh, 5 steps) to 17 min (32 k-points, 9 steps) on 16 vCPUs, summing to 49 min.", "PBE single point, with its SCF unconverged (80 atoms, 3×3×3 k-mesh, spin-polarised, light settings): 22 min on 16 vCPUs (AMD EPYC).", "PBE single point (80 atoms, 3×3×3 k-mesh, spin-polarised, light settings): 49 min on 32 vCPUs (AMD EPYC).", "PBE single point with band energies, 3 runs (80 atoms, 5×5×5 k-mesh, spin-polarised): from 51 s (bands at 2 k-points) to 2.4 min (bands at 19 k-points) on 16 vCPUs (AMD EPYC), summing to 4.6 min.", "Together these used 97 vCPU-hours."]}}